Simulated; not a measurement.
{"material": "amorphous La₀.₈Hf₀.₂O₀.₉₇N₀.₄₂ on 4H-SiC", "family": "amorphous insulators on GaN and silicon carbide", "design": {"channel": "4H-SiC", "host": "La", "guest": "Hf", "share": 0.2, "nitrogen": 0.3}, "what": "one cell of amorphous La₀.₈Hf₀.₂O₀.₉₇N₀.₄₂", "formula": "Hf8La32N16O40", "method": "Quenched from the melt with the learned potential PET-MAD, which also gave the vibrations, and relaxed with its cell in r²SCAN (our DFT code). The gap with vibrations is from one snapshot, so its difference from the gap at rest is noisy. A gap is at Γ. It passes over one filled level for every 20 anions, and up to as many empty ones that are spread over fewer than ten atoms. The optical permittivity is from r²SCAN in VASP.", "check_against_measurements": {"summary": "Barriers for holes were compared with 18 photoemission values from three groups, mostly of simple oxides on GaN. A change of insulator within one group's values was 0.63 eV off, against 1.03 eV for predicting no change, but among the metal oxides alone it was hardly better than predicting no change. Barriers for electrons failed the same check (1.6 eV off, no better than no change), and oxynitrides, the interface's own dipole and the other properties are unchecked.", "properties": {"barrier for holes": {"bar": "missed, with an error in a change of 0.63 eV, where 0.5 was allowed and predicting no change gives 1.03", "least_change_taken_as_resolved": "0.65 eV"}}, "failed": {"barrier for electrons": "an error in a change of 1.63 eV, against a bar of 0.50 and 1.60 for predicting no change"}}, "known_limit": "Against 12 measured cases on GaN and SiC, ten of this method's conduction edges were within about 0.8 eV, as often high as low. MgO's was about 3 eV too low, and that of an oxide of Al and Ti 1.5 eV too high. So a change in the barrier for electrons between insulators was no better than predicting none.", "caveats": ["By our own rule, a cell is partly crystallised if its cations' strongest Bragg peak is over half a perfect crystal's. Glassy ones have 0.15 to 0.4 of it, and some lie between.", "The hybrid's gaps of these glasses can miss those of real films by about 2 eV either way. Silica's is 9.9 eV against a measured 8.9 (Afanas'ev and Stesmans, 2000), and MgO's barriers on GaN are 2.3 eV for holes and 0.1 for electrons, against a measured 1.2 and 2.8 (Supardan and colleagues, 2019)."], "quench_ps": 13.8, "partly_crystallised": false, "density_g_cm3": 6.418, "optical_permittivity_zz": 4.758, "gap_ev": {"r2scan": 2.569, "hse06": 3.286, "dielectric_dependent_pbe0": 3.724, "dielectric_dependent_pbe0_with_vibrations": 3.518}, "cations": {"Hf": {"anions_around": 5.125, "median_bond_angstrom": 2.069}, "La": {"anions_around": 5.875, "median_bond_angstrom": 2.47}}, "largest_force_left_ev_angstrom": 0.047, "structure_from_learned_potential": {"lattice_angstrom": [[11.971, 0.0, 0.0], [0.0, 11.971, 0.0], [0.0, 0.0, 11.971]], "sites_fractional": [["La", 0.1515, 0.6748, 0.7992], ["O", 0.738, 0.6703, 0.615], ["La", 0.8511, 0.561, 0.2721], ["O", 0.2889, 0.3686, 0.5556], ["O", 0.8196, 0.5316, 0.0636], ["O", 0.6843, 0.6662, 0.261], ["La", 0.9304, 0.3524, 0.7477], ["Hf", 0.1541, 0.4687, 0.5972], ["La", 0.1807, 0.0207, 0.3731], ["La", 0.2036, 0.4554, 0.2737], ["La", 0.6184, 0.4742, 0.9626], ["La", 0.6655, 0.4585, 0.5413], ["La", 0.4061, 0.1425, 0.8822], ["O", 0.7137, 0.9204, 0.9579], ["O", 0.5437, 0.6004, 0.4679], ["O", 0.2649, 0.2499, 0.7872], ["La", 0.863, 0.078, 0.5896], ["O", 0.739, 0.0887, 0.1382], ["Hf", 0.884, 0.3515, 0.0466], ["O", 0.337, 0.6049, 0.2973], ["O", 0.5465, 0.0715, 0.7023], ["N", 0.2987, 0.4594, 0.075], ["O", 0.4778, 0.1431, 0.0846], ["O", 0.2081, 0.8432, 0.4487], ["La", 0.5036, 0.02, 0.5042], ["N", 0.2642, 0.9967, 0.7671], ["La", 0.3598, 0.9286, 0.099], ["La", 0.843, 0.9981, 0.2977], ["O", 0.5639, 0.3781, 0.1312], ["La", 0.1319, 0.0869, 0.8776], ["O", 0.5285, 0.3195, 0.6025], ["N", 0.0465, 0.5857, 0.1852], ["O", 0.0575, 0.3281, 0.5878], ["N", 0.0067, 0.7166, 0.9403], ["O", 0.0112, 0.5278, 0.686], ["La", 0.5245, 0.5372, 0.2669], ["O", 0.7775, 0.9834, 0.7486], ["O", 0.9191, 0.7228, 0.3728], ["N", 0.497, 0.8395, 0.452], ["La", 0.202, 0.3917, 0.9183], ["La", 0.9479, 0.3102, 0.4184], ["O", 0.5622, 0.901, 0.1475], ["La", 0.1133, 0.7179, 0.3264], ["O", 0.1084, 0.2795, 0.3092], ["Hf", 0.613, 0.9601, 0.8096], ["N", 0.5854, 0.5106, 0.755], ["N", 0.5286, 0.6193, 0.0664], ["Hf", 0.4036, 0.3214, 0.0944], ["O", 0.7807, 0.3168, 0.9192], ["O", 0.723, 0.6855, 0.8794], ["La", 0.6635, 0.7485, 0.0748], ["N", 0.2784, 0.7794, 0.9323], ["O", 0.3629, 0.3324, 0.2569], ["N", 0.1973, 0.0168, 0.0524], ["O", 0.7651, 0.9438, 0.4639], ["N", 0.3213, 0.1092, 0.4783], ["N", 0.0092, 0.4279, 0.9594], ["La", 0.9349, 0.6441, 0.5544], ["N", 0.1265, 0.5679, 0.4617], ["O", 0.9625, 0.2016, 0.0413], ["O", 0.6061, 0.3903, 0.371], ["N", 0.2385, 0.5095, 0.7474], ["La", 0.8781, 0.8156, 0.8322], ["N", 0.7931, 0.2729, 0.6306], ["La", 0.1493, 0.9007, 0.6244], ["La", 0.8399, 0.0959, 0.924], ["La", 0.6426, 0.2479, 0.7433], ["N", 0.0602, 0.0541, 0.5229], ["Hf", 0.634, 0.669, 0.7443], ["La", 0.4274, 0.2776, 0.4323], ["O", 0.9736, 0.1637, 0.7795], ["Hf", 0.604, 0.0324, 0.0556], ["O", 0.4647, 0.3382, 0.9129], ["La", 0.115, 0.1701, 0.149], ["Hf", 0.3633, 0.8608, 0.813], ["La", 0.333, 0.6495, 0.0811], ["O", 0.5382, 0.8126, 0.7481], ["La", 0.4067, 0.4168, 0.7246], ["N", 0.4731, 0.9564, 0.9217], ["O", 0.2647, 0.2345, 0.0212], ["O", 0.0257, 0.9962, 0.231], ["O", 0.5604, 0.1449, 0.3683], ["O", 0.8356, 0.1626, 0.3799], ["O", 0.0082, 0.782, 0.6872], ["La", 0.3714, 0.7084, 0.487], ["O", 0.8537, 0.3563, 0.2158], ["O", 0.2331, 0.8073, 0.1843], ["O", 0.9807, 0.9604, 0.9232], ["La", 0.669, 0.765, 0.4382], ["La", 0.2, 0.1879, 0.6118], ["Hf", 0.9793, 0.5795, 0.0306], ["O", 0.6368, 0.1173, 0.9005], ["La", 0.6733, 0.2485, 0.2569], ["O", 0.8471, 0.4848, 0.453], ["O", 0.2954, 0.7699, 0.6792], ["La", 0.0793, 0.863, 0.0702]]}, "structure_after_r2scan": {"lattice_angstrom": [[11.835, -0.005, 0.187], [-0.005, 12.451, -0.537], [0.187, -0.537, 11.856]], "sites_fractional": [["La", 0.1551, 0.6711, 0.8033], ["O", 0.7438, 0.6821, 0.6366], ["La", 0.845, 0.5544, 0.2773], ["O", 0.3012, 0.3688, 0.5379], ["O", 0.8143, 0.5239, 0.0658], ["O", 0.684, 0.672, 0.2668], ["La", 0.9508, 0.3491, 0.753], ["Hf", 0.1629, 0.4615, 0.5924], ["La", 0.1968, 0.991, 0.3755], ["La", 0.1984, 0.4381, 0.2705], ["La", 0.6215, 0.4859, 0.959], ["La", 0.6487, 0.4695, 0.538], ["La", 0.424, 0.1469, 0.8536], ["O", 0.7163, 0.9276, 0.9415], ["O", 0.5409, 0.6074, 0.4758], ["O", 0.3175, 0.2576, 0.7534], ["La", 0.8714, 0.0534, 0.5569], ["O", 0.7439, 0.1107, 0.105], ["Hf", 0.8887, 0.3525, 0.038], ["O", 0.3222, 0.6097, 0.2913], ["O", 0.5609, 0.0611, 0.6845], ["N", 0.2913, 0.4523, 0.0703], ["O", 0.5042, 0.1737, 0.0854], ["O", 0.2094, 0.8331, 0.4679], ["La", 0.5152, 0.0182, 0.4882], ["N", 0.2727, 0.002, 0.7878], ["La", 0.3404, 0.9345, 0.1072], ["La", 0.7508, 0.0075, 0.2774], ["O", 0.5635, 0.4019, 0.1217], ["La", 0.1433, 0.0906, 0.927], ["O", 0.5468, 0.3127, 0.5894], ["N", 0.0332, 0.5896, 0.1844], ["O", 0.0688, 0.3244, 0.5795], ["N", 0.0019, 0.7137, 0.9468], ["O", 0.0149, 0.5177, 0.6889], ["La", 0.5141, 0.5444, 0.2692], ["O", 0.7913, 0.9693, 0.7319], ["O", 0.9156, 0.6999, 0.3972], ["N", 0.4974, 0.8381, 0.4565], ["La", 0.2002, 0.3724, 0.9062], ["La", 0.9272, 0.3117, 0.4418], ["O", 0.5761, 0.9316, 0.1542], ["La", 0.112, 0.7032, 0.3396], ["O", 0.0768, 0.294, 0.3074], ["Hf", 0.6268, 0.96, 0.7906], ["N", 0.5887, 0.5205, 0.7521], ["N", 0.5145, 0.6334, 0.0777], ["Hf", 0.4072, 0.3281, 0.0785], ["O", 0.7904, 0.3119, 0.9084], ["O", 0.7153, 0.6865, 0.8989], ["La", 0.6505, 0.7558, 0.0915], ["N", 0.2834, 0.8042, 0.9539], ["O", 0.3709, 0.3411, 0.2508], ["N", 0.1684, 0.0287, 0.1197], ["O", 0.7285, 0.9486, 0.4562], ["N", 0.3297, 0.1015, 0.4591], ["N", 0.0106, 0.4329, 0.9532], ["La", 0.9378, 0.6291, 0.5692], ["N", 0.1288, 0.5574, 0.4671], ["O", 0.9713, 0.2093, 0.0301], ["O", 0.5944, 0.3972, 0.3621], ["N", 0.2389, 0.5029, 0.751], ["La", 0.8776, 0.8136, 0.8418], ["N", 0.8243, 0.2389, 0.6309], ["La", 0.1457, 0.9038, 0.6478], ["La", 0.8409, 0.0944, 0.921], ["La", 0.6594, 0.2401, 0.727], ["N", 0.0739, 0.0365, 0.5339], ["Hf", 0.6315, 0.6746, 0.7598], ["La", 0.433, 0.2663, 0.4172], ["O", 0.075, 0.218, 0.7991], ["Hf", 0.5956, 0.0394, 0.0384], ["O", 0.4852, 0.3459, 0.9057], ["La", 0.0081, 0.1405, 0.2034], ["Hf", 0.3658, 0.8696, 0.824], ["La", 0.3156, 0.6463, 0.0891], ["O", 0.5398, 0.814, 0.75], ["La", 0.4149, 0.4144, 0.7189], ["N", 0.4792, 0.9699, 0.9222], ["O", 0.2912, 0.2255, 0.9913], ["O", 0.9305, 0.9582, 0.2013], ["O", 0.5943, 0.1384, 0.3433], ["O", 0.8706, 0.1411, 0.3671], ["O", 0.017, 0.7708, 0.6988], ["La", 0.3684, 0.7161, 0.5005], ["O", 0.8419, 0.3515, 0.205], ["O", 0.2195, 0.8149, 0.2045], ["O", 0.986, 0.9631, 0.9187], ["La", 0.6729, 0.7627, 0.4562], ["La", 0.1996, 0.1867, 0.6151], ["Hf", 0.9705, 0.58, 0.0288], ["O", 0.6463, 0.1147, 0.881], ["La", 0.6556, 0.2677, 0.2176], ["O", 0.8341, 0.4815, 0.4621], ["O", 0.2913, 0.772, 0.6934], ["La", 0.0617, 0.8614, 0.0872]]}, "run_times": ["r²SCAN and HSE06 on the channel's crystal in our DFT code (8 atoms): 8 s on 16 vCPUs (Intel Xeon).", "melt, quench and vibrations of the glass with PET-MAD, 6 runs (96 atoms): 1,266 to 2,135 s each on 4 vCPUs (AMD EPYC).", "r²SCAN relaxation of the glass in our DFT code, 6 runs (96 atoms): 408 to 1,377 s each on 16 vCPUs (Intel Xeon).", "levels of the glass in our DFT code, once with HSE06 and twice with dielectric-dependent PBE0, 6 runs (96 atoms): 496 to 1,705 s each on 16 vCPUs (Intel Xeon).", "melt and quench of the insulator on the channel with PET-MAD, 10 runs (262 atoms): 794 to 2,759 s each on 16 vCPUs (AMD EPYC, Intel Xeon).", "r²SCAN relaxation of the stack in our DFT code, 10 runs (358 atoms): 247 to 1,007 s each on 16 vCPUs (Intel Xeon)."]}